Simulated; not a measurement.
{"formula": "BaCu13", "space_group": "Fm-3c", "property": "shifts of the vibrations at Γ with pressure", "method": {"name": "harmonic modes at Γ, from force constants by perturbation theory in r²SCAN, in cells with 2% less and more volume, with the shape and atoms relaxed", "program": "The DFT code, with our own scripts for the modes and their slopes", "known_error": "In our only test on a metal, Sb, the slope was nearly twice the measured one, while in 14 insulators without moments, half of 62 measured slopes, all under 10 cm⁻¹ per GPa, were met within 0.4."}, "notes": ["A Grüneisen parameter is −d ln ν/d ln V, and a slope is that times the frequency over the bulk modulus, both at zero pressure and 0 K.", "In our tests, two codes' Grüneisen parameters differed by up to 0.15 for lines above 170 cm⁻¹, and mostly by up to 0.4 for those from 90 to 150, and none under 90 was compared. For a line near 90 cm⁻¹ that pressure softens fast, they were −5.9 and −4.4.", "In our tests on 20 non-magnetic metals in r²SCAN, 1.5 times the k-points along each axis changed the highest line's Grüneisen parameter by 3% or less in 18, and by 10 and 14% in the other two.", "The k-points can move a metal's low modes far: in our tests a denser mesh raised one by half in one metal, and made a large imaginary one real in another."], "caution": "Some of these results are doubtful; see the notes after them.", "values": {"highest_mode_slope_cm-1_per_GPa": 4.1, "highest_mode_gruneisen_parameter": 1.79, "least_gruneisen_parameter_of_modes_from_50_cm-1": 0.9, "modes": [{"frequency_cm-1": 91, "symmetry": "T1g", "allowed_in": "neither Raman nor infrared", "gruneisen_parameter": 1.7, "slope_cm-1_per_GPa": 1.4, "kinetic_energy_and_motion": "Ba 86%"}, {"frequency_cm-1": 95, "symmetry": "T2g", "allowed_in": "Raman", "gruneisen_parameter": 1.3, "slope_cm-1_per_GPa": 1.1, "kinetic_energy_and_motion": "Cu 100%"}, {"frequency_cm-1": 101, "symmetry": "T1u", "allowed_in": "infrared", "gruneisen_parameter": 1.6, "slope_cm-1_per_GPa": 1.4, "kinetic_energy_and_motion": "Ba 75%, Cu 25%"}, {"frequency_cm-1": 105, "symmetry": "T2u", "allowed_in": "neither Raman nor infrared", "gruneisen_parameter": 1.3, "slope_cm-1_per_GPa": 1.2, "kinetic_energy_and_motion": "Cu 100%"}, {"frequency_cm-1": 109, "symmetry": "Eu", "allowed_in": "neither Raman nor infrared", "gruneisen_parameter": 0.9, "slope_cm-1_per_GPa": 0.9, "kinetic_energy_and_motion": "Cu 100%"}, {"frequency_cm-1": 113, "symmetry": "Eg", "allowed_in": "Raman", "gruneisen_parameter": 1.1, "slope_cm-1_per_GPa": 1.1, "kinetic_energy_and_motion": "Cu 100%"}, {"frequency_cm-1": 120, "symmetry": "A2g", "allowed_in": "neither Raman nor infrared", "gruneisen_parameter": 1.4, "slope_cm-1_per_GPa": 1.5, "kinetic_energy_and_motion": "Cu 100%"}, {"frequency_cm-1": 120, "symmetry": "T1u", "allowed_in": "infrared", "gruneisen_parameter": 1.1, "slope_cm-1_per_GPa": 1.2, "kinetic_energy_and_motion": "Cu 100%"}, {"frequency_cm-1": 120, "symmetry": "T1g", "allowed_in": "neither Raman nor infrared", "gruneisen_parameter": 1.0, "slope_cm-1_per_GPa": 1.1, "kinetic_energy_and_motion": "Cu 97%"}, {"frequency_cm-1": 123, "symmetry": "T2g", "allowed_in": "Raman", "gruneisen_parameter": 1.2, "slope_cm-1_per_GPa": 1.3, "kinetic_energy_and_motion": "Cu 100%"}, {"frequency_cm-1": 130, "symmetry": "T2u", "allowed_in": "neither Raman nor infrared", "gruneisen_parameter": 1.9, "slope_cm-1_per_GPa": 2.2, "kinetic_energy_and_motion": "Cu 100%"}, {"frequency_cm-1": 145, "symmetry": "Eg", "allowed_in": "Raman", "gruneisen_parameter": 1.3, "slope_cm-1_per_GPa": 1.7, "kinetic_energy_and_motion": "Cu 100%"}, {"frequency_cm-1": 147, "symmetry": "T1u", "allowed_in": "infrared", "gruneisen_parameter": 1.9, "slope_cm-1_per_GPa": 2.5, "kinetic_energy_and_motion": "Cu 91%"}, {"frequency_cm-1": 147, "symmetry": "Eu", "allowed_in": "neither Raman nor infrared", "gruneisen_parameter": 1.4, "slope_cm-1_per_GPa": 1.8, "kinetic_energy_and_motion": "Cu 100%"}, {"frequency_cm-1": 148, "symmetry": "A2u", "allowed_in": "neither Raman nor infrared", "gruneisen_parameter": 1.8, "slope_cm-1_per_GPa": 2.4, "kinetic_energy_and_motion": "Cu 100%"}, {"frequency_cm-1": 151, "symmetry": "T2u", "allowed_in": "neither Raman nor infrared", "gruneisen_parameter": 1.6, "slope_cm-1_per_GPa": 2.1, "kinetic_energy_and_motion": "Cu 100%"}, {"frequency_cm-1": 151, "symmetry": "T1g", "allowed_in": "neither Raman nor infrared", "gruneisen_parameter": 2.0, "slope_cm-1_per_GPa": 2.7, "kinetic_energy_and_motion": "Cu 93%"}, {"frequency_cm-1": 157, "symmetry": "T1g", "allowed_in": "neither Raman nor infrared", "gruneisen_parameter": 1.8, "slope_cm-1_per_GPa": 2.5, "kinetic_energy_and_motion": "Cu 97%"}, {"frequency_cm-1": 160, "symmetry": "T2g", "allowed_in": "Raman", "gruneisen_parameter": 1.9, "slope_cm-1_per_GPa": 2.8, "kinetic_energy_and_motion": "Cu 100%"}, {"frequency_cm-1": 174, "symmetry": "T1u", "allowed_in": "infrared", "gruneisen_parameter": 2.58, "slope_cm-1_per_GPa": 4.0, "kinetic_energy_and_motion": "Cu 100%"}, {"frequency_cm-1": 181, "symmetry": "Eg", "allowed_in": "Raman", "gruneisen_parameter": 2.55, "slope_cm-1_per_GPa": 4.2, "kinetic_energy_and_motion": "Cu 100%"}, {"frequency_cm-1": 181, "symmetry": "T1g", "allowed_in": "neither Raman nor infrared", "gruneisen_parameter": 2.43, "slope_cm-1_per_GPa": 4.0, "kinetic_energy_and_motion": "Cu 99%"}, {"frequency_cm-1": 183, "symmetry": "A1u", "allowed_in": "neither Raman nor infrared", "gruneisen_parameter": 2.24, "slope_cm-1_per_GPa": 3.7, "kinetic_energy_and_motion": "Cu 100%"}, {"frequency_cm-1": 184, "symmetry": "A1g", "allowed_in": "Raman", "gruneisen_parameter": 2.26, "slope_cm-1_per_GPa": 3.8, "kinetic_energy_and_motion": "Cu 100%"}, {"frequency_cm-1": 193, "symmetry": "T2u", "allowed_in": "neither Raman nor infrared", "gruneisen_parameter": 2.14, "slope_cm-1_per_GPa": 3.7, "kinetic_energy_and_motion": "Cu 100%"}, {"frequency_cm-1": 195, "symmetry": "T1u", "allowed_in": "infrared", "gruneisen_parameter": 2.13, "slope_cm-1_per_GPa": 3.8, "kinetic_energy_and_motion": "Cu 99%"}, {"frequency_cm-1": 200, "symmetry": "A2g", "allowed_in": "neither Raman nor infrared", "gruneisen_parameter": 2.18, "slope_cm-1_per_GPa": 3.9, "kinetic_energy_and_motion": "Cu 100%"}, {"frequency_cm-1": 212, "symmetry": "A1g", "allowed_in": "Raman", "gruneisen_parameter": 1.93, "slope_cm-1_per_GPa": 3.7, "kinetic_energy_and_motion": "Cu 100%"}, {"frequency_cm-1": 218, "symmetry": "T2u", "allowed_in": "neither Raman nor infrared", "gruneisen_parameter": 1.92, "slope_cm-1_per_GPa": 3.8, "kinetic_energy_and_motion": "Cu 100%"}, {"frequency_cm-1": 221, "symmetry": "T2g", "allowed_in": "Raman", "gruneisen_parameter": 2.37, "slope_cm-1_per_GPa": 4.7, "kinetic_energy_and_motion": "Cu 100%"}, {"frequency_cm-1": 239, "symmetry": "Eg", "allowed_in": "Raman", "gruneisen_parameter": 2.26, "slope_cm-1_per_GPa": 4.9, "kinetic_energy_and_motion": "Cu 100%"}, {"frequency_cm-1": 253, "symmetry": "T2u", "allowed_in": "neither Raman nor infrared", "gruneisen_parameter": 1.78, "slope_cm-1_per_GPa": 4.1, "kinetic_energy_and_motion": "Cu 100%"}, {"frequency_cm-1": 253, "symmetry": "T1u", "allowed_in": "infrared", "gruneisen_parameter": 1.79, "slope_cm-1_per_GPa": 4.1, "kinetic_energy_and_motion": "Cu 100%"}], "bulk_modulus_GPa": 111}, "structure": {"cell": {"a": 11.605}, "sites": [["Ba", "8a", 0.25, 0.25, 0.25], ["Cu", "8b", 0, 0, 0], ["Cu", "96i", 0, 0.1142, 0.1792]], "relaxed_in": "r²SCAN", "starting_structure": "a calculated one from the Materials Project"}, "ground_state": {"method": "r²SCAN", "program": "dft", "energy_above_hull_meV_per_atom": 0, "magnetic_order": "none"}, "notes_on_the_results": {"notes": ["If it's really a metal, free electrons largely hide the infrared lines.", "A separate calculation of its harmonic spectrum, by frozen waves, found no imaginary mode at its own wavevectors."]}, "run_times": {"this_property": ["r²SCAN relaxation in a fixed cell, 3 runs (28 atoms, 6×6×6 k-mesh, 3 steps): 14 to 23 s each on 16 vCPUs, summing to 55 s.", "r²SCAN DFPT Γ-point phonons with their ground state, 2 runs (28 atoms, 6×6×6 k-mesh): 69 min to 3.2 h each on 16 vCPUs.", "r²SCAN DFPT Γ-point phonons with their ground state (28 atoms, 6×6×6 k-mesh): 74 min on 32 vCPUs (Intel Xeon).", "Together these used 110 vCPU-hours."]}}